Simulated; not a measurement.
{"formula": "Sr2RuAuN", "space_group": "P4/mmm", "property": "relaxed structure and formation energy", "method": {"name": "r²SCAN", "program": "dft", "known_error": "On compounds other than oxides and halides in our tests, it missed measured formation enthalpies by 0.06 eV per atom and volumes by 1.6% on average. Its competing phases and elements may have used any of our builds. Put on one zero, their energies agreed within 0.13 meV per atom in nine of ten, but about one magnetic run in fifty ended in another state."}, "notes": ["A learned potential took the relaxation's first steps, and DFT finished it. No distortion of lower symmetry was looked for, except any that an order of spins or orbitals brings, so the crystal may be unstable against one.", "The values with spin–orbit coupling rest on a further run, with no atom moved. All the others leave it out.", "The hull is built from a list of measured and predicted phases of these elements, in the same method. Most of those were relaxed by a learned potential and then loosely by DFT, which in a few left the potential's cell as it was.", "In our tests the cohesive energies of 22 transition metals missed by 0.4 eV per atom on average, and a compound carries its elements' errors in proportion.", "The states at the Fermi level are averaged over about 0.1 eV.", "The formation energy is relative to fcc Sr (ferromagnetic in r²SCAN, unlike the real metal; the moments lower that metal by about 8 meV per Sr atom), hcp Ru, fcc Au and N₂ molecules.", "Our list of phases has no other structure of this formula, so none was compared."], "structure": {"cell": {"a": 5.397, "c": 3.776}, "sites": [["Sr", "2e", 0, 0.5, 0.5], ["Ru", "1a", 0, 0, 0], ["Au", "1c", 0.5, 0.5, 0], ["N", "1b", 0, 0, 0.5]], "relaxed_in": "r²SCAN", "before_relaxation": {"source": "a calculated one from the Alexandria database", "space_group": "P4/mmm", "cell": {"a": 5.446, "c": 3.803}, "sites": [["Sr", "2e", 0, 0.5, 0.5], ["Ru", "1a", 0, 0, 0], ["Au", "1c", 0.5, 0.5, 0], ["N", "1b", 0, 0, 0.5]]}}, "values": {"formation_energy_eV_per_atom": -0.622, "energy_above_hull_meV_per_atom": 42, "cohesive_energy_eV_per_atom": 4.24, "band_gap_eV": 0.0, "states_at_fermi_level_per_eV_per_atom": 0.32, "unenhanced_sommerfeld_coefficient_mJ_per_K2_per_mol_of_atoms": 0.75, "density_g_per_cm3": 7.36, "volume_Å3_per_atom": 21.99, "magnetic_order": "none", "formation_energy_with_spin_orbit_eV_per_atom": -0.612, "band_gap_with_spin_orbit_eV": 0.0, "states_at_fermi_level_with_spin_orbit_per_eV_per_atom": 0.33, "dimensions_of_bonding": 3, "is_polar": false, "nearest_neighbours_Å": {"Ru–N": 1.89, "Sr–N": 2.7, "Sr–Au": 3.29}, "neighbours": {"Sr": "2 N at 2.70 Å (180° apart), 4 Ru at 3.29 Å and 4 Au at 3.29 Å", "Ru": "2 N at 1.89 Å (180° apart) and 8 Sr at 3.29 Å", "Au": "8 Sr at 3.29 Å", "N": "2 Ru at 1.89 Å (180° apart) and 4 Sr at 2.70 Å [NRu₂Sr₄ octahedron]"}, "shortest_distances_of_other_pairs_Å": {"Sr–Sr": 3.78, "Ru–Ru": 3.78, "Au–Au": 3.78, "Ru–Au": 3.82}, "lowest_mixture_of_other_formulas": [{"formula": "Sr3RuN3", "space_group": "P6_3/m", "share_of_atoms": 0.467, "formation_energy_eV_per_atom": -0.717, "structure_is_from": "the Materials Project"}, {"formula": "SrAu", "space_group": "P2_1/m", "share_of_atoms": 0.4, "formation_energy_eV_per_atom": -0.822, "structure_is_from": "the Materials Project"}, {"formula": "Ru", "share_of_atoms": 0.133}], "energy_above_that_mixture_meV_per_atom": 42}, "notes_on_the_results": {"notes": ["No lower state came from starting with parallel or opposed spins."]}, "run_times": {"relaxation_and_ground_state": ["The learned potential PET-MAD, first guess at the structure, which DFT may not use (5 atoms): 16 s on 4 vCPUs (AMD EPYC).", "r²SCAN single point, 12 runs: from 7 s (5 atoms, 72 k-points, spin-polarised) to 37 s (10 atoms, 160 k-points, spin-polarised, light settings) on 4 vCPUs (AMD EPYC), summing to 2.5 min.", "r²SCAN relaxation, 2 runs (5 atoms): 12 s (350 k-points, 5 steps) and 16 s (784 k-points, 3 steps) on 4 vCPUs (AMD EPYC).", "r²SCAN single point with band energies (5 atoms, 384 k-points, bands at 184 k-points): 14 s on 4 vCPUs (AMD EPYC).", "r²SCAN single point with density of states (5 atoms, 250 k-points, 2,000-point k-mesh for the density of states): 15 s on 4 vCPUs (AMD EPYC).", "r²SCAN+SOC single point with density of states (5 atoms, 250 k-points, 2,000-point k-mesh for the density of states): 16 s on 16 vCPUs (AMD EPYC).", "Together these used 19 vCPU-minutes."]}}